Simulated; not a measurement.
{"formula": "TaBrCl4", "space_group": "P-1", "property": "Bader charges", "method": {"name": "r²SCAN+rVV10, with Bader's analysis of the density", "program": "our DFT code", "known_error": "In our tests on over 100 crystals, our DFT code's and VASP's mean charges of an element differed by 0.01 e in the median, and by about 0.3 e at most, in perchlorates, where our DFT code's match a calculation with all the electrons."}, "notes": ["A Bader charge is not an oxidation state: in a salt it's usually smaller, and in an alloy it also counts how the atoms share the space.", "Our own script averages the atoms' charges, and gives any maximum of the density on a bond between two like atoms of a non-metal or metalloid to those atoms.", "The values leave out spin–orbit coupling.", "The remaining notes are on the crystal's structure and ground state.", "In a crystal of molecules, the gap in r²SCAN+rVV10 was typically 35 to 45% narrower than by G₀W₀ in our tests."], "structure": {"cell": {"a": 6.179, "b": 6.762, "c": 9.275, "alpha": 108.75, "beta": 90.9, "gamma": 115.63}, "sites": [["Ta", "2i", 0.1104, 0.2262, 0.2285], ["Br", "2i", 0.2611, 0.1923, 0.9534], ["Cl", "2i", 0.0727, 0.8114, 0.5655], ["Cl", "2i", 0.1116, 0.6118, 0.8459], ["Cl", "2i", 0.3056, 0.0097, 0.2507], ["Cl", "2i", 0.4482, 0.5778, 0.3387]], "relaxed_in": "r²SCAN+rVV10", "starting_structure": "a calculated one from the Open Quantum Materials Database"}, "values": {"mean_charges_e": {"Ta": 2.52, "Br": -0.52, "Cl": -0.5}, "mean_basin_volumes_Å3": {"Ta": 11.3, "Br": 31.6, "Cl": 29.9}}, "ground_state": {"method": "r²SCAN+rVV10", "program": "our DFT code", "energy_above_hull_meV_per_atom": 2, "magnetic_order": "none"}, "run_times": {"this_property": ["Our DFT code, r²SCAN+rVV10 single point with Bader charges (12 atoms, 140 k-points): 17 s on 16 vCPUs (Intel Xeon)."]}}